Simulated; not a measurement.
{"formula": "BiHfSnO6", "space_group": "P4_2nm", "property": "lattice thermal conductivity", "of": {"temperature_K": 300}, "method": {"name": "harmonic phonons by finite displacements in r²SCAN", "program": "Our DFT code for the forces and phonopy 4.13 for the interpolation, with our own scripts for the force constants and sums", "known_error": "In our tests of r²SCAN, 11 of 136 crystals with a measured structure had an imaginary mode, and in 7 crystals whose lowest mode was at 20i to 73i cm⁻¹, VASP's lay within 9 cm⁻¹ of it."}, "notes": ["The electrons are smeared by 0.15 eV, which weakens any anomaly that comes from the Fermi surface.", "In a metal an imaginary mode can depend on the functional: in our test on a compound without moments, one of about 70i cm⁻¹ in r²SCAN was a real 75 in PBEsol.", "The k-points can move a metal's low modes far: in our tests a denser mesh raised one by half in one metal, and made a large imaginary one real in another.", "The vibrations are calculated without spin–orbit coupling, which can shift them with such heavy atoms."], "caution": "Some of these results are doubtful; see the notes after them.", "values": {"conductivity_W_per_m_K": null}, "structure": {"cell": {"a": 4.894, "c": 10}, "sites": [["Bi", "2a", 0, 0, 0], ["Hf", "2a", 0, 0, 0.3308], ["Sn", "2a", 0, 0, 0.6694], ["O", "4c", 0.1806, 0.1806, 0.5029], ["O", "4c", 0.1987, 0.1987, 0.824], ["O", "4c", 0.2023, 0.2023, 0.1794]], "relaxed_in": "r²SCAN", "starting_structure": "a calculated one from the Alexandria database"}, "ground_state": {"method": "r²SCAN", "program": "our DFT code", "energy_above_hull_meV_per_atom": 104, "magnetic_order": "none"}, "notes_on_the_results": {"notes": ["No conductivity was calculated, since the Boltzmann equation needs every phonon to be real.", "The imaginary modes weren't calculated again with more k-points, although too few can make one where the bands are steep.", "There are imaginary modes at 3 of the 6 wavevectors that were calculated. The lowest calculated mode is 372i cm⁻¹ at R. It has 95% of its kinetic energy on O. O moves furthest. So the crystal, as calculated, would distort at 0 K.", "The remaining notes are on the crystal's structure and ground state.", "By the formula's charges, its Bi has a partly filled s shell, so in the real crystal those ions may split into two valences and open a gap. In our tests BaBiO₃, SrBiO₃ and BiO₂ were metals with one Bi site, but had gaps in lower forms with two."]}, "run_times": {"this_property": ["Our DFT code, r²SCAN single point (18 atoms, 256 k-points): 59 s on 4 vCPUs (Intel Xeon).", "Our DFT code, r²SCAN single point, 73 runs: from 21 s (18 atoms, 256 k-points) to 2.6 min (36 atoms, 128 k-points) on 16 vCPUs (Intel Xeon), summing to 1.7 h.", "phonopy, phonon spectrum and thermal properties from given force constants (18 atoms): 3 s on 4 vCPUs (Intel Xeon).", "phonopy, phonon density of states from given force constants (18 atoms): 2 s on 4 vCPUs (Intel Xeon).", "Together these used 27 vCPU-hours."]}}